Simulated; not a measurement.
{"formula": "CuNi2Ti3(PO4)6", "space_group": "P1", "property": "Bader charges", "method": {"name": "r²SCAN+U (U = 3 eV on Cu, 2.4 eV on Ni and 1.4 eV on Ti), with Bader's analysis of the density", "program": "our DFT code", "known_error": "In our tests on over 100 crystals, our DFT code's and VASP's mean charges of an element differed by 0.01 e in the median, and by about 0.3 e at most, in perchlorates, where our DFT code's match a calculation with all the electrons."}, "notes": ["Sites are numbered by element in the order of the structure's list, and are given only where an element's atoms differ by 0.05 e or more.", "A Bader charge is not an oxidation state: in a salt it's usually smaller, and in an alloy it also counts how the atoms share the space.", "Our own script averages the atoms' charges, and gives any maximum of the density on a bond between two like atoms of a non-metal or metalloid to those atoms.", "The remaining notes are on the crystal's structure and ground state.", "In our tests on ten oxides and oxychlorides of divalent Cu, the gap in r²SCAN with a U missed measured ones by 0.4 eV on average, and was from 1.0 too narrow to 0.4 too wide.", "r²SCAN+U can choose the wrong magnetic order, or give one to a crystal that really has none.", "Where Cu is beyond divalent, the gap and the moments can be false: r²SCAN with a U gave both to LaCuO₃, whose films are paramagnetic metals (Wang et al., arXiv:2504.07369, 2025).", "With a U, an order of the d orbitals can distort a crystal far more than it really does."], "caution": "The crystal's structure or ground state is in some doubt; see the notes after the results.", "structure": {"cell": {"a": 8.351, "b": 8.369, "c": 8.441, "alpha": 61.26, "beta": 60.98, "gamma": 61.68}, "sites": [["Cu", "1a", 0, 0, 0], ["Ni", "1a", 0.3601, 0.3624, 0.3524], ["Ni", "1a", 0.8618, 0.8658, 0.8522], ["Ti", "1a", 0.2132, 0.2173, 0.2041], ["Ti", "1a", 0.5057, 0.506, 0.4946], ["Ti", "1a", 0.7162, 0.7198, 0.7084], ["P", "1a", 0.1073, 0.81, 0.3966], ["P", "1a", 0.3137, 0.6097, 0.8962], ["P", "1a", 0.3998, 0.1085, 0.8063], ["P", "1a", 0.6098, 0.9113, 0.3057], ["P", "1a", 0.8097, 0.4067, 0.0952], ["P", "1a", 0.9052, 0.317, 0.5972], ["O", "1a", 0.0461, 0.8304, 0.2484], ["O", "1a", 0.1055, 0.3052, 0.4377], ["O", "1a", 0.1212, 0.7616, 0.8936], ["O", "1a", 0.1766, 0.9773, 0.3426], ["O", "1a", 0.2418, 0.0457, 0.8432], ["O", "1a", 0.2678, 0.6123, 0.4284], ["O", "1a", 0.3009, 0.4504, 0.0942], ["O", "1a", 0.3561, 0.1783, 0.9671], ["O", "1a", 0.3847, 0.5243, 0.7393], ["O", "1a", 0.4273, 0.2684, 0.6073], ["O", "1a", 0.4491, 0.1081, 0.2913], ["O", "1a", 0.4747, 0.6806, 0.8532], ["O", "1a", 0.5294, 0.7533, 0.3619], ["O", "1a", 0.5995, 0.9502, 0.7966], ["O", "1a", 0.6115, 0.4324, 0.2599], ["O", "1a", 0.6716, 0.8667, 0.4708], ["O", "1a", 0.753, 0.38, 0.5085], ["O", "1a", 0.7703, 0.9136, 0.113], ["O", "1a", 0.8026, 0.608, 0.9388], ["O", "1a", 0.8353, 0.2586, 0.0292], ["O", "1a", 0.8568, 0.4825, 0.663], ["O", "1a", 0.9027, 0.1251, 0.7505], ["O", "1a", 0.9467, 0.8074, 0.5956], ["O", "1a", 0.9768, 0.3547, 0.1625]], "relaxed_in": "r²SCAN+U (U = 3 eV on Cu, 2.4 eV on Ni and 1.4 eV on Ti)", "starting_structure": "a calculated one from the Materials Project"}, "values": {"mean_charges_e": {"Cu": 1.42, "Ni": 1.47, "Ti": 2.48, "P": 3.9, "O": -1.47}, "charges_of_unlike_sites_e": {"O1": -1.52, "O2": -1.48, "O3": -1.5, "O4": -1.43, "O5": -1.5, "O6": -1.47, "O7": -1.48, "O8": -1.42, "O9": -1.44, "O10": -1.48, "O11": -1.48, "O12": -1.43, "O13": -1.45, "O14": -1.48, "O15": -1.47, "O16": -1.44, "O17": -1.44, "O18": -1.48, "O19": -1.48, "O20": -1.52, "O21": -1.43, "O22": -1.51, "O23": -1.47, "O24": -1.42}, "mean_basin_volumes_Å3": {"Cu": 8.6, "Ni": 10.3, "Ti": 6.8, "P": 2.8, "O": 14.9}}, "ground_state": {"method": "r²SCAN+U", "program": "our DFT code", "energy_above_hull_meV_per_atom": 36, "magnetic_order": "ferromagnetic", "kind_of_order_is_decided_in_this_method": false}, "notes_on_the_results": {"notes": ["The remaining notes are on the crystal's structure and ground state.", "The crystal's relaxation began in space group R3 with 36 atoms in the primitive cell, and didn't keep that symmetry.", "The magnetic order is undecided, since the lowest states are too close to rank with confidence."]}, "run_times": {"this_property": ["Our DFT code, r²SCAN+U single point with Bader charges (36 atoms, 120 k-points, spin-polarised): 4.2 min on 16 vCPUs (AMD EPYC)."]}}